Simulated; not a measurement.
{"formula": "Yb2Ge", "space_group": "Pnma", "property": "surface energy and work function", "of": {"face": "(0 0 1)", "termination": "Yb, with Ge at 0.33 Å beneath it as cut"}, "method": {"name": "r²SCAN on a slab", "program": "dft", "known_error": "In our r²SCAN tests, work functions were 0.2 eV too low on average and up to 0.7 (37 faces of 16 crystals), and five elements' mean surface energies within 21% of measurement; compounds' are untested."}, "notes": ["The surface stress is rough: in our test on one face of a metal, it went from 0.8 to 1.9 N/m with the mesh and the thickness.", "The cut breaks 17.4 Yb–Ge (2.95 to 3.07 Å) and 17.4 Yb–Yb (3.51 to 3.63 Å) bonds per nm², for the two new faces together.", "The slab is bare and stoichiometric. A learned potential (PET-OMat) chose its cut and starting positions, from which r²SCAN relaxed it. A reconstruction may have been missed, and no other thickness was tried.", "The values leave out spin–orbit coupling.", "The remaining notes are on the crystal's structure and ground state.", "r²SCAN binds trivalent Yb too weakly, by about 0.6 eV for each Yb atom beyond its usual error, and divalent YbCl₂ by 0.4, in our tests against measurement. It also puts Yb's filled 4f levels too high, which narrows the gap of a compound of divalent Yb or closes it."], "caution": "The crystal's structure or ground state is in some doubt; see the notes after the results.", "values": {"surface_energy_J_per_m2": 1.17, "work_function_eV": 3.24, "tensile_surface_stress_averaged_over_directions_N_per_m": 1.2, "outer_atoms_move_out_from_slab_middle_A": {"Yb": 0.17}}, "structure": {"cell": {"a": 7.314, "b": 4.703, "c": 8.976}, "sites": [["Yb", "4c", 0.0246, 0.25, 0.1816], ["Yb", "4c", 0.1543, 0.25, 0.5725], ["Ge", "4c", 0.2463, 0.25, 0.8907]], "relaxed_in": "r²SCAN", "starting_structure": "a measured one from the Crystallography Open Database", "slab": {"atoms": 24, "thickness_A": 18.0, "surface_cell": {"a": 4.7, "b": 7.31, "gamma": 90.0}}}, "ground_state": {"method": "r²SCAN", "program": "dft", "energy_above_hull_meV_per_atom": 0, "magnetic_order": "none"}, "notes_on_the_results": {"notes": ["Another cut of this face gives 0.87 J/m².", "The remaining notes are on the crystal's structure and ground state.", "Its volume ends 6% smaller than in the measured structure from which it began, which is beyond the usual error.", "Learned potentials relaxed some other structures of this formula and put them higher, and DFT didn't calculate them, so one may still be lower.", "Spin–orbit coupling takes the ground state's density of states at the Fermi level from 0.42 to 3.97 per eV per atom. So large a change may come from a sharp peak, and is then unreliable."]}, "run_times": {"this_property": ["The learned potential PET-OMat, first guess at the structure, which DFT may not use (12 atoms): 14 s on 4 vCPUs (AMD EPYC).", "The learned potential PET-OMat, screening and relaxations of candidate slabs, 3 runs (at most 112 atoms): from 35 s (1 face) to 2.7 min (13 faces) on 16 vCPUs (Intel Xeon), summing to 4.0 min.", "r²SCAN relaxation in a fixed cell, 4 runs (cell with vacuum): from 45 s (24 atoms, 40 k-points, 5 steps) to 3.1 min (24 atoms, 40 k-points, 6 steps) on 16 vCPUs, summing to 7.3 min.", "r²SCAN single point, 7 runs: from 43 s (12 atoms, 756 k-points) to 2.2 min (48 atoms, 35 k-points, cell with vacuum) on 16 vCPUs (Intel Xeon), summing to 9.6 min.", "Together these used 5.6 vCPU-hours.", "These runs were for 4 cuts of its faces together."]}}